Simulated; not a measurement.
{"formula": "MgCdSe2", "space_group": "R3m", "property": "point defect", "of": {"defect": "Co on Mg's site"}, "method": {"name": "r²SCAN+rVV10 supercell at one k-point, searched from several starting structures in PBEsol, corrected for its size, and set against HSE06's band edges", "program": "VASP 6.6.1, with our DFT code for the band edges and the permittivity, and pydefect 0.10.1 for the correction", "known_error": "Twenty-nine levels of Ti to Cu, nearly all in tetrahedral semiconductors, were 0.2 eV from measured ones on average, but both in gaps of over 3.5 eV were 0.8 too high; formation energies were 0.5 eV off for Schottky and Frenkel pairs, nearly all in halides, and a like calculation of neutral oxygen vacancies was 0.8 eV off."}, "notes": ["Charges from +3 to −1 were calculated, in a supercell of 48 atoms whose images lie 11.3 Å apart. There, at one mean-value k-point, away from Γ, VASP relaxed 25 defect structures with PBEsol, and then, with r²SCAN+rVV10, the best at each charge that the defect held. A relaxation stops, often at its first step in the second functional, once it is predicted to gain under 4 meV more in the first or 8 meV in the second, and that gain is counted. One that runs out of steps may have up to 50 meV left. The size correction (after Kumagai and Oba) uses a static permittivity of 7.9 to 8.1 by axis.", "Where Co has a partly filled d or f shell, its levels are less sure, since r²SCAN misplaces such a shell.", "The remaining notes are on the crystal's structure and ground state.", "The gap in r²SCAN+rVV10 is typically 20 to 30% too narrow, by our tests."], "caution": "Some of these results are doubtful; see the notes after them.", "values": {"host_band_gap_eV": 2.31, "stable_charges": [1, 0], "transition_levels": [{"charges": "+1/0", "above_valence_band_eV": 0.04, "below_conduction_band_eV": 2.27}], "formation_energy_with_fermi_level_at_valence_band_top_eV": {"+2": 1.11, "+1": 0.22, "0": 0.26, "-1": 2.68}, "formation_energy_with_fermi_level_in_mid_gap_eV": 0.26, "growth_for_these_energies": {"favours_the_defect": "most", "chemical_potentials_from_elements_at_0_K_eV": {"Co": 0.0, "Mg": -2.34}, "in_equilibrium_with": ["the phases into which the crystal would decompose, in its place", "elemental Co", "solid MgSe from the Materials Project", "solid Co₃Se₄ from the Materials Project"]}, "unpaired_electrons": {"+1": 4, "0": 3}}, "structure": {"cell": {"a": 4.256, "c": 20.802}, "sites": [["Mg", "3a", 0, 0, 0], ["Cd", "3a", 0, 0, 0.4979], ["Se", "3a", 0, 0, 0.3709], ["Se", "3a", 0, 0, 0.8768]], "relaxed_in": "r²SCAN+rVV10", "starting_structure": "a calculated one from the Alexandria database"}, "ground_state": {"method": "r²SCAN+rVV10", "program": "our DFT code", "energy_above_hull_meV_per_atom": 15, "magnetic_order": "none"}, "notes_on_the_results": {"notes": ["Aligned by the mean electrostatic potential, HSE06's valence-band top lies 0.30 eV below r²SCAN+rVV10's, and its conduction-band bottom 0.18 eV above r²SCAN+rVV10's, whose gap is 1.83 eV with the supercell's settings. Unless it is said below, a deep level stays put while those edges move, so its depth changes by that edge's shift.", "No negative state was found to be stable in the gap (though the crossing (0/−1) lies only 0.12 eV inside the conduction band).", "At a charge of +1, with four unpaired electrons and 76% of the atoms' spin on one Co, it has 4 Se at 2.37 to 2.41 Å, where Mg had 4 Se at 2.57 Å. At a charge of 0, with three unpaired electrons and 91% of the atoms' spin on one Co, it has 4 Se at 2.42 to 2.46 Å, where Mg had 4 Se at 2.57 Å.", "These energies put the crystal 15 meV per atom above its competing phases of other formulas, which is within the functional's error, so it is taken as level with them, which narrows the chemical potentials' range or fixes them.", "With the Fermi level at the valence-band top, the formation energy is 1.90 eV at a charge of +3. By these runs that charge is never stable, and in a larger cell the defect may not keep it.", "At a charge of +2, where it isn't stable, the last carriers may be the band's own, which only so small a cell holds near the defect. The level (+1/0) lies inside r²SCAN's own valence band, and would leave the gap if it moved with that edge to HSE06's. The level (+1/0) lies so near the valence-band top that the charge +1 may not be stable. Only the nearest neighbours are listed, so longer bonds may be left out.", "Another form of this crystal is 1 meV per atom lower, so this one may be unstable to a distortion that this supercell can't hold."]}, "run_times": {"this_property": ["Our DFT code, r²SCAN single point, 2 runs (4 atoms): 6 s (108 k-points) and 9 s (392 k-points) on 4 vCPUs (AMD EPYC).", "Our DFT code, r²SCAN single point with band energies, 3 runs (4 atoms): from 6 s (108 k-points, bands at 3 k-points) to 9 s (108 k-points, bands at 68 k-points) on 4 vCPUs, summing to 21 s.", "Our DFT code, HSE06 single point (4 atoms, 108 k-points): 11 s on 16 vCPUs (Intel Xeon).", "Our DFT code, r²SCAN DFPT Γ-point phonons, permittivity and Born charges with their ground state (4 atoms, 196 k-points, further k-points of its own for the field's response): 69 s on 4 vCPUs (Intel Xeon).", "pydefect, finite-size charge corrections, 29 runs: 1 to 3 s each on 4 vCPUs, summing to 64 s.", "Its runs, timed or not, include those on the perfect crystal, and any on an element, but not those behind its hull of competing phases."]}}